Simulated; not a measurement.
{"formula": "Pr12Re5C15", "space_group": "P-62m", "property": "Bader charges", "method": {"name": "r²SCAN, with Bader's analysis of the density", "program": "our DFT code", "known_error": "In our tests on ten compounds of lanthanides with 4f in the core, our DFT code's charge on the lanthanide was 0.03 to 0.08 e higher than VASP's, and no other element's differed by more."}, "notes": ["Sites are numbered by element in the order of the structure's list, and are given only where an element's atoms differ by 0.05 e or more.", "A Bader charge is not an oxidation state: in a salt it's usually smaller, and in an alloy it also counts how the atoms share the space.", "Our own script averages the atoms' charges, and gives any maximum of the density on a bond between two like atoms of a non-metal or metalloid to those atoms.", "Electrons between the atoms, as in an electride, count as an atom's unless the density has a maximum there.", "The values leave out spin–orbit coupling.", "The remaining notes are on the crystal's structure and ground state.", "Pr is calculated as trivalent, with its 4f electrons held in the core, so their moment and levels are left out. Its PAW file is pslibrary's, regenerated with an added f projector that was set by agreement with VASP.", "The ground state's values with spin–orbit coupling are our DFT code's without it, plus the changes that VASP finds in r²SCAN, since our DFT code can't add it with our PAW files that hold 4f electrons in the core."], "structure": {"cell": {"a": 11.079, "c": 5.408}, "sites": [["Pr", "3f", 0.2058, 0, 0], ["Pr", "3f", 0.5786, 0, 0], ["Pr", "6k", 0.1868, 0.4577, 0.5], ["Re", "2c", "1/3", "2/3", 0], ["Re", "3g", 0.8468, 0, 0.5], ["C", "3g", 0.2036, 0, 0.5], ["C", "3g", 0.5515, 0, 0.5], ["C", "3g", 0.6733, 0, 0.5], ["C", "6j", 0.1905, 0.4771, 0]], "relaxed_in": "r²SCAN", "starting_structure": "a calculated one from the Materials Project"}, "values": {"mean_charges_e": {"Pr": 1.65, "Re": 0.31, "C": -1.42}, "charges_of_unlike_sites_e": {"Pr1": 1.62, "Pr2": 1.76, "Pr3": 1.61, "Re1": 0.48, "Re2": 0.2, "C1": -1.65, "C2": -1.06, "C3": -1.13, "C4": -1.64}, "mean_basin_volumes_Å3": {"Pr": 20.2, "Re": 21.8, "C": 14.9}}, "ground_state": {"method": "r²SCAN", "program": "our DFT code", "energy_above_hull_meV_per_atom": 0, "magnetic_order_without_4f_moments": "none"}, "run_times": {"this_property": ["Our DFT code, r²SCAN single point with Bader charges (32 atoms, 225 k-points): 51 s on 16 vCPUs (AMD EPYC)."]}}